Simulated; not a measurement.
{"material": "Al(111) on In₂O₃(110) (bixbyite structure)", "family": "metal films on ceramics with which they would react", "design": {"metal": "Al(111)", "substrate": "In2O3(110)"}, "interface": "Al(111) on In₂O₃(110) (bixbyite structure)", "metal_structure": "fcc", "model": "A clean film on a clean face, at 0 K. It is strained to a common cell with at least six of its atoms to a layer, and never to a smaller one or a multiple of that, even where the two lattices match, so it usually meets the face at many different sites. The work of adhesion is the work to part them, or twice the metal's surface energy if that is less. The contact angle follows from it by the Young–Dupré equation.", "method": "r²SCAN+rVV10 with PAW at 450 eV, in the DFT code. The learned potential PET-MAD searched for the face's reconstruction and the film's placing, and DFT relaxed the lowest that it found, with the ceramic's lower half held and the film's outer layers rigid. There is no dipole correction. The metal's surface energy is for the film's own strain, by r²SCAN+rVV10, with its own PAW datasets and a smooth cutoff centred on 300 eV. The crystal was strained in the plane as the film is, and its planes' spacing was relaxed. A slab of eight such planes, with one cell in the plane and so no room to reconstruct, was relaxed along its normal, and counted from that crystal. Left free, its planes had moved sideways by under 0.5 Å. With no strain that method gives 1.06 J/m², against 1.03 at 450 eV in the DFT code. Each material's crystal, the ceramic's surface energy and an insulator's band edges were calculated once beforehand, and aren't among this design's timed runs. The crystals and edges are from the DFT code, and a surface energy whose method isn't given above is from the DFT code.", "check_against_measurements": {"summary": "This method failed its check. On 45 pairs that would react, changes in the work of adhesion were 1.3 J/m² from those of liquid drops, mostly read at second hand, where 0.45 was allowed and predicting none gives 0.94. Under half of the large changes had the right sign. The drops' works were divided by 0.78, for temperature. A real drop lies on the products of its reaction, while this film lies on the unreacted crystal. The angle was not scored, and the height and any barrier are unchecked.", "properties": {}}, "warnings": ["A barrier below about 1 eV may be no barrier at all, since r²SCAN's Fermi level stops near its own conduction edge, which lies up to 0.8 eV below HSE06's."], "caution": "Some of these results are doubtful; see the notes after them.", "work_of_adhesion_J_per_m2": 1.78, "work_to_part_J_per_m2": 1.78, "work_to_part_before_sides_relax_J_per_m2": 2.95, "work_to_part_by_PET_MAD_J_per_m2": 1.58, "given_back_as_sides_relax_J_per_m2": {"film": 0.4, "ceramic": 0.77}, "contact_angle_degrees": 54, "metal_surface_energy_J_per_m2": 1.12, "ceramic_surface_energy_mean_of_both_faces_J_per_m2": 1.53, "first_layer_above_highest_ceramic_atom_angstrom": 1.85, "first_layer_to_nearest_ceramic_atom": {"Al–O": {"least_angstrom": 1.8, "mean_angstrom": 2.59, "film_atoms": 20, "film_atoms_near_the_least": 10, "near_means_within_angstrom": 0.35}, "Al–In": {"least_angstrom": 2.68, "mean_angstrom": 2.91, "film_atoms": 20, "film_atoms_near_the_least": 15, "near_means_within_angstrom": 0.35}}, "in_the_top_angstrom_of_a_cell_of_the_bare_face": "6 O and 4 In", "area_angstrom2": 145.1, "film_principal_strains": [0.0365, 0.0156], "angle_as_laid_between_film_shortest_in_plane_bond_and_face_shortest_repeat_degrees": 25.2, "k_mesh": [3, 2, 1], "electron_barrier_with_HSE06_edges_eV": -0.45, "ceramic_HSE06_gap_on_its_mesh_eV": 2.65, "barrier_range_over_the_middle_atoms_eV": 0.6, "barrier_definition": "The bulk's HSE06 conduction edge, lined up on the electrostatic potential at the slab's middle atoms, less the slab's r²SCAN+rVV10 Fermi level. The range is the span of those atoms' line-ups. That span is between single sites of a thin, relaxed slab, and isn't the mean's error. In 173 test designs the innermost atoms alone moved the mean by at most about 0.25 eV.", "bulk_HSE06_and_r2SCAN_edges_seconds_on_16_CPUs": 905, "structure_relaxed_by_PET_MAD": {"cell_angstrom": [[5.848, 8.27, 0.0], [-11.695, 8.27, 0.0], [0.0, 0.0, 33.08]], "elements": ["O", "O", "O", "O", "In", "In", "O", "O", "In", "In", "In", "In", "O", "O", "In", "In", "O", "O", "O", "O", "In", "In", "O", "O", "O", "O", "O", "O", "In", "In", "In", "In", "O", "O", "O", "O", "O", "O", "In", "In", "O", "O", "O", "O", "In", "In", "O", "O", "In", "In", "In", "In", "O", "O", "In", "In", "O", "O", "O", "O", "In", "In", "O", "O", "O", "O", "O", "O", "In", "In", "In", "In", "O", "O", "O", "O", "O", "O", "In", "In", "O", "O", "O", "O", "In", "In", "O", "O", "In", "In", "In", "In", "O", "O", "In", "In", "O", "O", "O", "O", "In", "In", "O", "O", "O", "O", "O", "O", "In", "In", "In", "In", "O", "O", "O", "O", "O", "O", "In", "In", "O", "O", "O", "O", "In", "In", "O", "O", "In", "In", "In", "In", "O", "O", "In", "In", "O", "O", "O", "O", "In", "In", "O", "O", "O", "O", "O", "O", "In", "In", "In", "In", "O", "O", "O", "O", "O", "O", "In", "In", "Al", "Al", "Al", "Al", "Al", "Al", "Al", "Al", "Al", "Al", "Al", "Al", "Al", "Al", "Al", "Al", "Al", "Al", "Al", "Al", "Al", "Al", "Al", "Al", "Al", "Al", "Al", "Al", "Al", "Al", "Al", "Al", "Al", "Al", "Al", "Al", "Al", "Al", "Al", "Al", "Al", "Al", "Al", "Al", "Al", "Al", "Al", "Al", "Al", "Al", "Al", "Al", "Al", "Al", "Al", "Al", "Al", "Al", "Al", "Al", "Al", "Al", "Al", "Al", "Al", "Al", "Al", "Al", "Al", "Al", "Al", "Al", "Al", "Al", "Al", "Al", "Al", "Al", "Al", "Al"], "positions_angstrom": [[-5.221, 8.37, 5.5], [3.55, 8.37, 5.5], [-7.953, 10.324, 5.558], [0.818, 10.324, 5.558], [-10.026, 10.097, 5.794], [-1.255, 10.097, 5.794], [-5.594, 14.026, 5.714], [-2.67, 5.756, 5.714], [-7.319, 8.248, 5.914], [1.453, 8.248, 5.914], [-1.456, 4.133, 5.922], [-4.379, 12.403, 5.922], [-0.337, 2.392, 5.707], [-3.261, 10.662, 5.707], [4.131, 6.4, 6.093], [-4.64, 6.4, 6.093], [2.006, 6.178, 6.046], [-6.766, 6.178, 6.046], [-0.716, 8.102, 6.023], [-9.488, 8.102, 6.023], [-4.563, 9.436, 7.237], [-1.639, 1.166, 7.237], [-0.419, 5.175, 7.426], [-3.342, 13.445, 7.426], [1.941, 2.932, 7.524], [-0.983, 11.202, 7.524], [-5.404, 11.446, 7.482], [-2.48, 3.176, 7.482], [-7.52, 11.087, 7.577], [1.252, 11.087, 7.577], [-1.666, 6.943, 7.495], [-4.59, 15.213, 7.495], [-7.813, 13.185, 7.729], [-4.889, 4.915, 7.729], [-6.687, 9.05, 7.808], [2.084, 9.05, 7.808], [5.048, 7.526, 7.733], [-3.724, 7.526, 7.733], [1.675, 5.075, 7.827], [-7.096, 5.075, 7.827], [-9.633, 8.266, 9.02], [-0.861, 8.266, 9.02], [-3.616, 10.112, 9.082], [-0.692, 1.842, 9.082], [-1.258, 3.982, 9.168], [-4.182, 12.252, 9.168], [2.256, 6.555, 9.336], [-6.516, 6.555, 9.336], [1.457, 2.078, 9.428], [-1.467, 10.348, 9.428], [-7.294, 14.472, 9.388], [-4.37, 6.202, 9.388], [-5.154, 14.119, 9.417], [-2.23, 5.849, 9.417], [-7.517, 8.417, 9.639], [1.255, 8.417, 9.639], [-8.092, 10.565, 9.661], [0.68, 10.565, 9.661], [0.834, 4.162, 9.713], [-2.09, 12.432, 9.713], [-1.653, 7.364, 10.9], [-4.577, 15.634, 10.9], [-7.909, 13.163, 11.02], [-4.986, 4.893, 11.02], [-4.985, 11.644, 11.035], [-2.061, 3.374, 11.035], [4.91, 7.481, 11.066], [-3.862, 7.481, 11.066], [-4.188, 9.584, 11.177], [-1.264, 1.314, 11.177], [1.66, 5.449, 11.177], [-7.112, 5.449, 11.177], [-6.275, 9.175, 11.279], [2.497, 9.175, 11.279], [-10.742, 9.514, 11.336], [-1.97, 9.514, 11.336], [0.427, 7.261, 11.34], [-8.344, 7.261, 11.34], [-7.112, 11.231, 11.419], [-4.188, 2.961, 11.419], [0.696, 4.251, 12.694], [-2.226, 12.5, 12.673], [-1.95, 6.228, 12.716], [-4.887, 14.499, 12.724], [-7.111, 14.343, 12.705], [-4.181, 6.061, 12.697], [-8.343, 10.195, 12.949], [0.436, 10.168, 12.963], [-1.459, 4.126, 12.975], [-4.38, 12.398, 12.978], [-7.304, 8.268, 12.928], [1.476, 8.268, 12.965], [2.497, 6.364, 13.077], [-6.264, 6.353, 13.053], [1.261, 2.2, 13.207], [-1.654, 10.451, 13.224], [-3.852, 10.298, 13.263], [-0.963, 2.026, 13.263], [-6.526, 12.312, 13.322], [-3.611, 4.023, 13.342], [1.27, 5.315, 14.54], [-1.664, 13.554, 14.49], [-6.25, 9.28, 14.586], [2.476, 9.288, 14.697], [4.88, 7.013, 14.64], [-3.85, 7.001, 14.609], [0.465, 7.356, 14.739], [-8.35, 7.35, 14.605], [-1.636, 6.949, 14.728], [-4.578, 15.227, 14.728], [-7.485, 11.108, 14.749], [1.243, 11.098, 14.783], [-10.756, 9.08, 14.9], [-1.957, 9.045, 14.965], [-0.855, 4.89, 14.98], [-3.757, 13.122, 14.994], [2.077, 3.418, 14.986], [-0.868, 11.626, 14.996], [-4.17, 9.142, 14.99], [-1.27, 0.88, 15.02], [-6.583, 12.304, 16.323], [-3.817, 4.085, 16.353], [2.303, 5.972, 16.401], [-6.522, 5.96, 16.26], [1.656, 8.152, 16.366], [-7.132, 8.14, 16.194], [-0.79, 2.406, 16.546], [-3.619, 10.592, 16.608], [4.466, 6.14, 16.571], [-4.406, 6.143, 16.499], [-10.256, 10.406, 16.561], [-1.504, 10.369, 16.651], [-8.104, 10.007, 16.561], [0.606, 10.008, 16.727], [-4.504, 12.539, 16.91], [-1.673, 4.261, 16.851], [-2.253, 6.385, 16.824], [-5.121, 14.698, 16.79], [3.752, 8.201, 16.988], [-5.01, 8.182, 16.849], [-7.352, 11.255, 18.11], [-4.696, 3.21, 18.19], [-10.913, 9.198, 18.116], [-1.999, 9.1, 18.501], [0.757, 7.574, 18.284], [-7.994, 7.594, 18.009], [2.147, 3.358, 18.353], [-1.281, 11.832, 18.361], [1.871, 5.5, 18.395], [-7.176, 5.696, 18.276], [-4.192, 9.326, 18.358], [-1.3, 1.29, 18.388], [-0.277, 4.969, 18.53], [-3.569, 13.531, 18.692], [4.289, 5.167, 18.608], [-4.952, 5.416, 18.594], [-5.196, 11.242, 18.665], [-2.547, 3.236, 18.673], [-1.346, 6.987, 18.557], [-10.041, 7.377, 18.426], [-2.714, 25.508, 20.85], [-6.038, 21.259, 20.382], [-8.495, 20.105, 20.49], [-5.166, 27.156, 20.8], [-4.986, 24.588, 20.037], [-8.299, 22.942, 20.927], [-10.794, 21.984, 20.422], [-7.493, 28.387, 20.201], [-7.638, 25.739, 20.386], [-10.627, 24.784, 20.801], [-13.144, 23.482, 20.908], [-9.674, 30.199, 20.51], [-10.793, 27.765, 20.492], [-13.157, 26.346, 20.717], [-15.53, 25.061, 20.989], [-0.426, 24.019, 20.93], [-12.729, 29.855, 20.328], [-3.782, 19.447, 20.121], [-6.124, 18.56, 20.983], [-3.534, 22.534, 21.033], [-1.31, 25.4, 23.124], [-4.346, 21.162, 23.073], [-6.948, 20.07, 23.045], [-3.639, 27.078, 23.008], [-3.995, 24.201, 23.056], [-6.544, 22.919, 22.956], [-9.302, 21.63, 23.038], [-6.045, 28.732, 22.888], [-6.287, 25.794, 22.991], [-8.89, 24.654, 22.963], [-11.538, 23.313, 23.047], [-8.348, 30.304, 22.987], [-8.642, 27.466, 22.771], [-11.267, 26.311, 22.957], [-13.854, 25.005, 23.088], [-10.641, 31.944, 23.112], [-10.989, 29.138, 22.94], [-13.635, 27.952, 22.89], [-4.507, 18.385, 23.114], [-1.626, 22.485, 22.987], [-5.507, 17.001, 25.277], [-2.583, 21.136, 25.277], [-5.215, 19.895, 25.277], [-7.846, 18.655, 25.277], [-2.291, 24.03, 25.277], [-4.922, 22.79, 25.277], [-7.554, 21.549, 25.277], [-10.186, 20.309, 25.277], [-4.63, 25.684, 25.277], [-7.262, 24.444, 25.277], [-9.893, 23.203, 25.277], [-12.525, 21.963, 25.277], [-6.969, 27.338, 25.277], [-9.601, 26.098, 25.277], [-12.232, 24.857, 25.277], [-14.864, 23.617, 25.277], [-9.308, 28.992, 25.277], [-11.94, 27.752, 25.277], [-14.571, 26.511, 25.277], [-11.647, 30.646, 25.277], [-2.973, 25.546, 27.58], [-5.897, 21.411, 27.58], [-8.529, 20.171, 27.58], [-5.312, 27.2, 27.58], [-5.605, 24.306, 27.58], [-8.236, 23.065, 27.58], [-10.868, 21.825, 27.58], [-7.651, 28.854, 27.58], [-7.944, 25.96, 27.58], [-10.575, 24.719, 27.58], [-13.207, 23.479, 27.58], [-9.99, 30.508, 27.58], [-10.283, 27.614, 27.58], [-12.914, 26.373, 27.58], [-15.546, 25.133, 27.58], [-0.634, 23.892, 27.58], [-12.622, 29.268, 27.58], [-3.558, 19.757, 27.58], [-6.19, 18.517, 27.58], [-3.266, 22.652, 27.58]]}, "structure_relaxed_by_DFT": {"cell_angstrom": [[5.848, 8.27, 0.0], [-11.695, 8.27, 0.0], [0.0, 0.0, 33.08]], "elements": ["O", "O", "O", "O", "In", "In", "O", "O", "In", "In", "In", "In", "O", "O", "In", "In", "O", "O", "O", "O", "In", "In", "O", "O", "O", "O", "O", "O", "In", "In", "In", "In", "O", "O", "O", "O", "O", "O", "In", "In", "O", "O", "O", "O", "In", "In", "O", "O", "In", "In", "In", "In", "O", "O", "In", "In", "O", "O", "O", "O", "In", "In", "O", "O", "O", "O", "O", "O", "In", "In", "In", "In", "O", "O", "O", "O", "O", "O", "In", "In", "O", "O", "O", "O", "In", "In", "O", "O", "In", "In", "In", "In", "O", "O", "In", "In", "O", "O", "O", "O", "In", "In", "O", "O", "O", "O", "O", "O", "In", "In", "In", "In", "O", "O", "O", "O", "O", "O", "In", "In", "O", "O", "O", "O", "In", "In", "O", "O", "In", "In", "In", "In", "O", "O", "In", "In", "O", "O", "O", "O", "In", "In", "O", "O", "O", "O", "O", "O", "In", "In", "In", "In", "O", "O", "O", "O", "O", "O", "In", "In", "Al", "Al", "Al", "Al", "Al", "Al", "Al", "Al", "Al", "Al", "Al", "Al", "Al", "Al", "Al", "Al", "Al", "Al", "Al", "Al", "Al", "Al", "Al", "Al", "Al", "Al", "Al", "Al", "Al", "Al", "Al", "Al", "Al", "Al", "Al", "Al", "Al", "Al", "Al", "Al", "Al", "Al", "Al", "Al", "Al", "Al", "Al", "Al", "Al", "Al", "Al", "Al", "Al", "Al", "Al", "Al", "Al", "Al", "Al", "Al", "Al", "Al", "Al", "Al", "Al", "Al", "Al", "Al", "Al", "Al", "Al", "Al", "Al", "Al", "Al", "Al", "Al", "Al", "Al", "Al"], "positions_angstrom": [[-5.221, 8.37, 5.5], [3.55, 8.37, 5.5], [-7.953, 10.324, 5.558], [0.818, 10.324, 5.558], [-10.026, 10.097, 5.794], [-1.255, 10.097, 5.794], [-5.594, 14.026, 5.714], [-2.67, 5.756, 5.714], [-7.319, 8.248, 5.914], [1.453, 8.248, 5.914], [-1.456, 4.133, 5.922], [-4.379, 12.403, 5.922], [-0.337, 2.392, 5.707], [-3.261, 10.662, 5.707], [4.131, 6.4, 6.093], [-4.64, 6.4, 6.093], [2.006, 6.178, 6.046], [-6.766, 6.178, 6.046], [-0.716, 8.102, 6.023], [-9.488, 8.102, 6.023], [-4.563, 9.436, 7.237], [-1.639, 1.166, 7.237], [-0.419, 5.175, 7.426], [-3.342, 13.445, 7.426], [1.941, 2.932, 7.524], [-0.983, 11.202, 7.524], [-5.404, 11.446, 7.482], [-2.48, 3.176, 7.482], [-7.52, 11.087, 7.577], [1.252, 11.087, 7.577], [-1.666, 6.943, 7.495], [-4.59, 15.213, 7.495], [-7.813, 13.185, 7.729], [-4.889, 4.915, 7.729], [-6.687, 9.05, 7.808], [2.084, 9.05, 7.808], [5.048, 7.526, 7.733], [-3.724, 7.526, 7.733], [1.675, 5.075, 7.827], [-7.096, 5.075, 7.827], [-9.633, 8.266, 9.02], [-0.861, 8.266, 9.02], [-3.616, 10.112, 9.082], [-0.692, 1.842, 9.082], [-1.258, 3.982, 9.168], [-4.182, 12.252, 9.168], [2.256, 6.555, 9.336], [-6.516, 6.555, 9.336], [1.457, 2.078, 9.428], [-1.467, 10.348, 9.428], [-7.294, 14.472, 9.388], [-4.37, 6.202, 9.388], [-5.154, 14.119, 9.417], [-2.23, 5.849, 9.417], [-7.517, 8.417, 9.639], [1.255, 8.417, 9.639], [-8.092, 10.565, 9.661], [0.68, 10.565, 9.661], [0.834, 4.162, 9.713], [-2.09, 12.432, 9.713], [-1.653, 7.364, 10.9], [-4.577, 15.634, 10.9], [-7.909, 13.163, 11.02], [-4.986, 4.893, 11.02], [-4.985, 11.644, 11.035], [-2.061, 3.374, 11.035], [4.91, 7.481, 11.066], [-3.862, 7.481, 11.066], [-4.188, 9.584, 11.177], [-1.264, 1.314, 11.177], [1.66, 5.449, 11.177], [-7.112, 5.449, 11.177], [-6.275, 9.175, 11.279], [2.497, 9.175, 11.279], [-10.742, 9.514, 11.336], [-1.97, 9.514, 11.336], [0.427, 7.261, 11.34], [-8.344, 7.261, 11.34], [-7.112, 11.231, 11.419], [-4.188, 2.961, 11.419], [0.694, 4.25, 12.68], [-2.229, 12.499, 12.659], [-1.951, 6.228, 12.704], [-4.885, 14.498, 12.713], [-7.108, 14.341, 12.713], [-4.18, 6.058, 12.704], [-8.346, 10.202, 12.934], [0.43, 10.174, 12.946], [-1.461, 4.122, 12.987], [-4.38, 12.395, 12.993], [-7.307, 8.272, 12.931], [1.475, 8.271, 12.971], [2.498, 6.361, 13.058], [-6.265, 6.352, 13.034], [1.258, 2.199, 13.216], [-1.656, 10.451, 13.234], [-3.855, 10.291, 13.25], [-0.966, 2.018, 13.251], [-6.529, 12.307, 13.313], [-3.615, 4.018, 13.332], [1.268, 5.317, 14.534], [-1.667, 13.554, 14.484], [-6.251, 9.283, 14.563], [2.478, 9.285, 14.669], [4.885, 6.999, 14.634], [-3.853, 7.001, 14.598], [0.457, 7.354, 14.72], [-8.355, 7.344, 14.587], [-1.643, 6.949, 14.731], [-4.58, 15.222, 14.737], [-7.488, 11.112, 14.751], [1.239, 11.095, 14.783], [-10.754, 9.074, 14.882], [-1.96, 9.046, 14.955], [-0.858, 4.893, 14.968], [-3.757, 13.119, 14.994], [2.069, 3.418, 14.971], [-0.879, 11.629, 14.981], [-4.172, 9.145, 14.99], [-1.267, 0.872, 15.021], [-6.58, 12.289, 16.32], [-3.818, 4.09, 16.331], [2.299, 5.966, 16.38], [-6.523, 5.968, 16.236], [1.655, 8.15, 16.347], [-7.132, 8.142, 16.176], [-0.797, 2.41, 16.517], [-3.633, 10.594, 16.584], [4.467, 6.125, 16.58], [-4.407, 6.144, 16.504], [-10.26, 10.415, 16.563], [-1.511, 10.376, 16.654], [-8.115, 10.002, 16.528], [0.606, 10.014, 16.677], [-4.501, 12.539, 16.932], [-1.675, 4.263, 16.851], [-2.255, 6.392, 16.815], [-5.118, 14.675, 16.79], [3.754, 8.196, 16.948], [-5.014, 8.188, 16.826], [-7.346, 11.215, 18.109], [-4.684, 3.193, 18.172], [-10.952, 9.159, 18.038], [-1.987, 9.118, 18.468], [0.735, 7.585, 18.232], [-8.025, 7.586, 17.961], [2.147, 3.338, 18.38], [-1.341, 11.856, 18.346], [1.872, 5.489, 18.372], [-7.184, 5.709, 18.251], [-4.194, 9.327, 18.346], [-1.311, 1.282, 18.364], [-0.268, 4.967, 18.512], [-3.576, 13.541, 18.743], [4.279, 5.154, 18.601], [-4.975, 5.412, 18.569], [-5.169, 11.27, 18.684], [-2.535, 3.275, 18.648], [-1.361, 6.98, 18.561], [-10.053, 7.383, 18.417], [-2.691, 25.506, 20.833], [-6.051, 21.239, 20.345], [-8.489, 20.075, 20.453], [-5.17, 27.166, 20.763], [-4.957, 24.629, 19.952], [-8.33, 22.92, 20.922], [-10.816, 21.964, 20.385], [-7.55, 28.41, 20.164], [-7.623, 25.743, 20.331], [-10.603, 24.757, 20.786], [-13.157, 23.506, 20.884], [-9.783, 30.298, 20.535], [-10.713, 27.759, 20.488], [-13.111, 26.314, 20.671], [-15.533, 25.116, 20.969], [-0.403, 23.984, 20.871], [-12.793, 29.8, 20.328], [-3.728, 19.534, 20.182], [-6.101, 18.533, 20.953], [-3.56, 22.566, 21.015], [-1.283, 25.396, 23.084], [-4.349, 21.145, 23.031], [-6.949, 20.081, 23.006], [-3.615, 27.082, 22.969], [-3.994, 24.231, 23.039], [-6.504, 22.925, 22.912], [-9.296, 21.601, 23.022], [-6.043, 28.75, 22.839], [-6.288, 25.816, 22.959], [-8.852, 24.677, 22.921], [-11.515, 23.32, 23.019], [-8.343, 30.308, 22.954], [-8.642, 27.498, 22.745], [-11.262, 26.333, 22.908], [-13.849, 25.026, 23.078], [-10.633, 31.956, 23.077], [-11.006, 29.142, 22.91], [-13.628, 27.984, 22.817], [-4.497, 18.406, 23.103], [-1.628, 22.498, 22.977], [-5.507, 17.0, 25.237], [-2.583, 21.135, 25.237], [-5.215, 19.895, 25.237], [-7.846, 18.654, 25.237], [-2.291, 24.03, 25.237], [-4.922, 22.789, 25.237], [-7.554, 21.549, 25.237], [-10.186, 20.308, 25.237], [-4.63, 25.684, 25.237], [-7.262, 24.443, 25.237], [-9.893, 23.203, 25.237], [-12.525, 21.962, 25.237], [-6.969, 27.338, 25.237], [-9.601, 26.097, 25.237], [-12.232, 24.857, 25.237], [-14.864, 23.616, 25.237], [-9.308, 28.992, 25.237], [-11.94, 27.751, 25.237], [-14.571, 26.511, 25.237], [-11.647, 30.646, 25.237], [-2.973, 25.546, 27.54], [-5.897, 21.411, 27.54], [-8.529, 20.17, 27.54], [-5.312, 27.2, 27.54], [-5.605, 24.305, 27.54], [-8.236, 23.065, 27.54], [-10.868, 21.824, 27.54], [-7.651, 28.854, 27.54], [-7.944, 25.959, 27.54], [-10.575, 24.719, 27.54], [-13.207, 23.478, 27.54], [-9.99, 30.508, 27.54], [-10.283, 27.613, 27.54], [-12.914, 26.373, 27.54], [-15.546, 25.132, 27.54], [-0.634, 23.892, 27.54], [-12.622, 29.267, 27.54], [-3.558, 19.757, 27.54], [-6.19, 18.516, 27.54], [-3.266, 22.651, 27.54]]}, "notes_on_the_results": {"warnings": ["The ceramic's top, from which the height is taken, is at its highest O, and 0.23 Å above the bare face's. Of the atoms in its outer 1 Å, 8 of 12 O have risen by 0.12 to 0.35 Å, 6 of 8 In have risen by 0.12 to 0.29 Å and 2 of 12 O have sunk by 0.27 to 0.30 Å. The rest have kept their heights within 0.1 Å.", "To fit the cell, the film's area is enlarged by over 5%. The metal's surface energy is that strained film's. The comparison with measurements used unstrained ones, so it doesn't test this one.", "The work to part, the contact angle and any cap on the work of adhesion are the strained film's too. A thick film or a drop would shed the strain, and its values would need a less strained cell.", "By PET-MAD's energies of known phases, these two would react, by 1.02 eV an atom. This is their contact before any new phase has grown."]}, "run_times": ["search of a film's placings with PET-MAD (240 atoms): 277 s on 16 vCPUs (AMD EPYC).", "r²SCAN+rVV10 relaxation of a slab, 5 runs (80 to 240 atoms): 92 to 2,717 s each on 16 vCPUs (AMD EPYC).", "r²SCAN+rVV10 levels of a slab (240 atoms): 282 s on 16 vCPUs (Intel Xeon).", "r²SCAN+rVV10 relaxation of a metal's crystal and slab, 4 runs (8 atoms): 9 to 27 s each on 16 vCPUs (AMD EPYC, Intel Xeon)."]}